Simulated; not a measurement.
{"material": "anatase TiO₂ with 2 Al for Ti and 1 O vacancy in 12 formula units, in the lowest arrangement found, stress-free", "wanted": "its permittivity, soft modes and gap, as a capacitor's dielectric", "series": ["anatase TiO₂ with n times 2 Al for Ti and 1 O vacancy, in the lowest arrangement found, stress-free: the share changes", "anatase TiO₂ with 2 M for Ti and 1 O vacancy in 12 formula units, in the lowest arrangement found, stress-free: M changes"], "method": "Plane-wave PAW DFT in VASP 6.6.1 (a patched build, r10), at 0 K and without spin, in a neutral periodic cell, Ti₁₀Al₂O₂₃. It has a cutoff of 600 eV, mostly the GW potentials, a correction for Pulay stress, and 16 k-points, moved a quarter of a step off Γ. The learned potential PET-MAD relaxed all 76 distinct arrangements of the added and missing atoms. It then searched for distortions from 222 shaken starts, and PBEsol relaxed its lowest 3 minima and went on from the lowest. The arrangements had two searches, of which the second and longer favoured symmetric ones, and replaced the first only if PBEsol put it 3 meV per formula unit lower. Each functional relaxed the atoms and the lattice itself, and went on downhill wherever a vibration at Γ was unstable, alone or with a strain, whose stiffness was taken from the learned potential. So only distortions with this cell's period were tried. Force constants are by central differences: along all 102 directions in PBEsol, and along the soft and polar ones (17 in r²SCAN+rVV10 and 17 in the LDA) in the others, with PBEsol's between the rest. Optical permittivities and Born charges are by perturbation theory, which VASP doesn't have for meta-GGAs. So each permittivity that is labelled r²SCAN+rVV10 has that functional's structure and forces, but PBEsol's optical part and Born charges on that structure. For fields of 1 MV/cm, the atoms are relaxed at fixed strain under the field's forces on their zero-field Born charges, with the symmetry that the field leaves. Gaps are on a finer mesh through Γ. A hybrid's is for the r²SCAN+rVV10 structure, as PBEsol's gap there plus the hybrid's change from it on a coarse mesh. The dielectric-dependent hybrid is PBE0 with its share of exact exchange set to 1 over PBEsol's mean optical permittivity there.", "definitions": "Permittivities are relative and at fixed strain, for one domain with classical ions at 0 K, and have no part from moving walls, hopping defects or carriers. a, b and c are the conventional axes of the ideal anatase structure, as this cell deforms them. Where it shears them, values along a, b and c are along the three perpendicular directions that lie nearest to them. A mean is a third of the trace. A numerical range is for every force constant being 0.1 eV/Å² stiffer or softer, and a permittivity is given as over a value where a direction that carries a dipole is too flat to resolve. The permittivity between two fields is the change in electric displacement over the change in field, each applied to the relaxed cell. An axis's soft mode is the lowest transverse vibration that gives at least a tenth of the ions' permittivity along it, or else the one that gives most. Where several give about a tenth, a slight change in the forces can change which that is. A negative frequency is an imaginary one. A polar distortion is one that allows a polarisation which the ions on their ideal sites wouldn't, and may be only a dopant's off-centring. Shifts are from the nearest ideal sites, less the anions' mean shift. Their polarisation has no part from the electrons, and includes that of the atoms that move around a dopant or vacancy, which isn't ferroelectricity. Space groups hold within 0.012 Å, and coordinations are Hoppe's effective ones. A cell's framework is the bonds of the cations on Ti's sites, up to 1.3 times each one's mean length. The cell counts as its phase while it keeps most of the ideal framework's bonds, gains few others, and keeps roughly its shape, so it may be tilted, distorted, or rebuilt around a dopant.", "known_errors": ["Against measurements, where the first method is judged by marks that were set beforehand. In these checks alone, a cell with any polar distortion counts as having a 1/ε of 0, since none of the measured crystals is ferroelectric.", "1/ε of rutile, anatase, SnO₂ and GeO₂ at room temperature, in r²SCAN+rVV10, PBEsol and the LDA: 7 values are off by a mean 27%, 31% and 21%, or with signs −23%, −31% and −19% (mark 20%). That misses.", "1/ε of rutile, titanates and BaZrO₃ under 50 K, in r²SCAN+rVV10, PBEsol and the LDA: 6 values are off by a mean 32%, 49% and 31%, or with signs −27%, −49% and −2.7% (mark 20%). That misses.", "1/ε between undoped oxides or their axes, in r²SCAN+rVV10, PBEsol and the LDA: 20 changes are off by 23%, 24% and 26% of their mean size (mark 50%); the sign is right in 20, 20 and 20 of 20 (mark 80%). That passes. Scored again afterwards, with each polar cell's own permittivity: 20 changes are off by 24%, 26% and 26% of their mean size; the sign is right in 20, 19 and 20 of 20.", "1/ε with doping or alloying, in rutile, perovskites and MgO, where Al in rutile has only a sign, in r²SCAN+rVV10, PBEsol and the LDA: 7 changes are off by 132%, 122% and 136% of their mean size (mark 50%); the sign is right in 8, 5 and 7 of 10 (mark 80%). That misses. Scored again afterwards, with each polar cell's own permittivity: 7 changes are off by 62%, 72% and 63% of their mean size; the sign is right in 8, 6 and 7 of 10.", "SrTiO₃'s permittivity between ±1 MV/cm at room temperature, from a fit that is probably extrapolated, and which of two directions in rutile a field lowers more, in r²SCAN+rVV10, PBEsol and the LDA: 1 value is off by 39%, 54% and 17%, or with signs 39%, 54% and 17% (mark 30%); the sign is right in 1, 1 and 1 of 1 (mark 100%). That misses.", "Undoped oxides' soft modes at room temperature, in r²SCAN+rVV10, PBEsol and the LDA: 11 values are off by a mean 17%, 27% and 15%, or with signs −14%, −27% and −9% (mark 15%). That misses.", "Undoped oxides' lattice constants at room temperature, in r²SCAN+rVV10, PBEsol and the LDA: 12 values are off by a mean 0.2%, 0.3% and 1.2%, or with signs −0.2%, −0.3% and −1.2% (mark 0.5%). That passes.", "Undoped oxides' optical permittivity, which for the first method is PBEsol's on its structure, in r²SCAN+rVV10, PBEsol and the LDA: 7 values are off by a mean 15%, 16% and 15%, or with signs 15%, 16% and 15% (mark 10%). That misses.", "Undoped oxides' gaps, mostly optical ones, in HSE06, the dielectric-dependent hybrid, r²SCAN+rVV10, PBEsol and the LDA: 18 values are off by a mean 8%, 6%, 29%, 42% and 40%, or with signs −2.6%, 3.0%, −29%, −42% and −40% (mark 10%); 11 changes are off by 38%, 20%, 38%, 48% and 43% of their mean size (mark 50%); the sign is right in 10, 11, 10, 9 and 10 of 11 (mark 80%). That passes.", "A ferroelectric cell's permittivity is that of one frozen domain. So a dopant or strain that makes it more polar can lower it here, and yet raise it at room temperature, by bringing the Curie point nearer. No such permittivity has a check against measurements.", "A finer k-mesh moved a soft mode's force constant by up to 0.1 eV/Å² in rutile, anatase and SrTiO₃, which is about 3% of a permittivity of 100, and 30% of one of 1,000. Equivalent axes can differ by as much. Four cases were repeated whole on finer meshes, which moved their gaps by under 1%.", "In the first 63 repeats in Quantum ESPRESSO, with other potentials, PBEsol's 1/ε differed by a median 3%. Soft crystals differed more: KTaO₃'s permittivity was about 330 here and 2,500 there, and BaO's 109 and 75.", "A doped cell is one arrangement, and not an average over them. So the arrangement, and the cell's shape, can decide the sign of a change, and of a trend with the share.", "The learned potential slightly favours polar forms. Of the first 135 cells that were searched again from another seed, two ended lower, by 1 and 4 meV per formula unit. "], "static_permittivity_along_a_b_c": {"r²SCAN+rVV10": [38.4, 32.3, 21.0], "PBEsol": [44.0, 34.5, 22.0], "LDA": [35.5, 30.0, 20.6]}, "mean_static_permittivity": {"r²SCAN+rVV10": 30.6, "PBEsol": 33.5, "LDA": 28.7}, "optical_permittivity_along_a_b_c": {"PBEsol on the r²SCAN+rVV10 structure": [5.62, 5.83, 5.61], "PBEsol": [5.58, 5.83, 5.59], "LDA": [5.63, 5.85, 5.61]}, "along a (the most polarisable axis in PBEsol)": {"static_permittivity's_numerical_range": {"r²SCAN+rVV10": [37.8, 39.0], "PBEsol": [43.2, 44.9], "LDA": [35.0, 36.1]}, "permittivity_between_fields_of_±1_MV_per_cm": {"r²SCAN+rVV10": 38.2, "PBEsol": 43.7, "LDA": 35.4}, "polarisation_gained_in_each_field_uC_per_cm2": {"r²SCAN+rVV10": [3.3, 3.3], "PBEsol": [3.78, 3.78], "LDA": [3.05, 3.05]}, "energy_stored_in_each_field_J_per_cm3": {"r²SCAN+rVV10": [1.64, 1.64], "PBEsol": [1.89, 1.89], "LDA": [1.52, 1.52]}}, "soft_mode_along_a_b_c_per_cm": {"r²SCAN+rVV10": [132, 164, 381], "PBEsol": [126, 159, 327], "LDA": [128, 172, 383]}, "its_share_of_the_ions'_permittivity": {"r²SCAN+rVV10": [0.22, 0.18, 0.55], "PBEsol": [0.26, 0.19, 0.11], "LDA": [0.19, 0.13, 0.47]}, "the_cell's_lowest_and_highest_optical_vibration_per_cm": {"PBEsol": [85, 923]}, "gap_eV": {"r²SCAN+rVV10": 3.09, "PBEsol": 2.65, "LDA": 2.69, "HSE06": 4.28, "dielectric-dependent hybrid": 4.32}, "dielectric-dependent_hybrid's_share_of_exact_exchange": 0.176, "space_group": {"r²SCAN+rVV10": "C2/m", "PBEsol": "C2/m", "LDA": "C2/m"}, "a_b_c_A": {"r²SCAN+rVV10": [3.804, 3.659, 9.689], "PBEsol": [3.814, 3.667, 9.687], "LDA": [3.775, 3.634, 9.622]}, "angles_deg": {"r²SCAN+rVV10": [90.0, 87.8, 90.0], "PBEsol": [90.0, 87.9, 90.0], "LDA": [90.0, 87.8, 90.0]}, "volume_per_formula_unit_A3": {"r²SCAN+rVV10": 33.69, "PBEsol": 33.85, "LDA": 32.97}, "mean_polar_shift_of_Ti_along_a_b_c_A": {"r²SCAN+rVV10": [0.0, 0.0, 0.0], "PBEsol": [0.0, 0.0, 0.0], "LDA": [0.0, 0.0, 0.0]}, "what_explains_them_in_r²SCAN+rVV10": {"by_element": {"Ti": {"mean_bond_A": 1.93, "shortest_bond_A": 1.788, "coordination": 5.7, "largest_shift_A": 0.3, "mean_PBEsol_born_charge_along_a_b_c_e": [5.73, 5.92, 5.47]}, "Al": {"mean_bond_A": 1.838, "shortest_bond_A": 1.808, "coordination": 4.9, "largest_shift_A": 0.3, "mean_PBEsol_born_charge_along_a_b_c_e": [2.82, 3.85, 3.45]}, "O": {"largest_shift_A": 1.21, "mean_PBEsol_born_charge_along_a_b_c_e": [-2.74, -2.91, -2.68]}}, "framework's_bonds": {"ideal": 69, "lost": 1, "new": 0}, "cations_on_the_sites_beside_each_anion_vacancy": ["Al Ti Ti"], "valence_edge": {"over_the_mean_potential_at_the_oxygen_cores_eV": 122.16, "elements'_shares": {"O": 0.96}}, "conduction_edge": {"over_the_mean_potential_at_the_oxygen_cores_eV": 125.26, "elements'_shares": {"Ti": 0.94, "O": 0.06}}}, "changes": {"from": "anatase TiO₂, stress-free", "1000 over the mean static permittivity": {"r²SCAN+rVV10": 11.7, "PBEsol": 10.6, "LDA": 12.4, "methods_agree_on_the_sign": "yes"}, "the permittivity between fields of ±1 MV/cm along the most polarisable axis": {"r²SCAN+rVV10": -19.1, "PBEsol": -18.9, "LDA": -17.7, "methods_agree_on_the_sign": "yes"}, "the gap, in eV": {"r²SCAN+rVV10": 0.54, "PBEsol": 0.51, "LDA": 0.58, "HSE06": 0.59, "dielectric-dependent hybrid": 0.82, "methods_agree_on_the_sign": "yes"}}, "r²SCAN+rVV10_structure": {"cell_A": [[7.607, 0.0, 0.145], [1.992, 5.489, 4.88], [1.992, -5.489, 4.88]], "fractional_positions": {"Ti": "0.9986 0.3395 0.6661; 0.9638 0.0214 0.0214; 0.9986 0.6661 0.3395; 0.4980 0.3176 0.6711; 0.3812 0.0887 0.4153; 0.4980 0.6711 0.3176; 0.3812 0.4153 0.0887; 0.4160 0.7333 0.7333; 0.8818 0.0836 0.4371; 0.8818 0.4371 0.0836", "Al": "0.5336 0.0060 0.0060; 0.8462 0.7487 0.7487", "O": "0.1090 0.1441 0.4544; 0.1090 0.4544 0.1441; 0.4059 0.5273 0.8700; 0.2708 0.3003 0.6107; 0.4492 0.1966 0.8861; 0.6098 0.1113 0.4785; 0.4579 0.2002 0.2002; 0.4059 0.8700 0.5273; 0.2708 0.6107 0.3003; 0.1899 0.8774 0.8774; 0.4925 0.5350 0.5350; 0.6098 0.4785 0.1113; 0.4492 0.8861 0.1966; 0.9306 0.5581 0.8686; 0.7700 0.2763 0.6435; 0.9739 0.2274 0.8848; 0.8873 0.2198 0.2198; 0.9306 0.8686 0.5581; 0.7700 0.6435 0.2763; 0.7926 0.9404 0.9404; 0.9218 0.5546 0.5546; 0.5872 0.8144 0.8144; 0.9739 0.8848 0.2274"}}, "run_times": ["a search with the learned potential PET-MAD (35 atoms): 390 s on 16 vCPUs (Intel Xeon).", "a search with the learned potential PET-MAD (35 atoms): 303 s on 32 vCPUs (AMD EPYC).", "PBEsol relaxation in VASP, 4 runs (35 atoms): 336 to 585 s each on 32 vCPUs (AMD EPYC, Intel Xeon).", "PBEsol forces on displaced atoms in VASP, 6 runs (35 atoms): 1,120 to 2,436 s each on 32 vCPUs (AMD EPYC).", "r²SCAN+rVV10 relaxation in VASP, 2 runs (35 atoms): 998 to 1,879 s each on 32 vCPUs (AMD EPYC).", "PBEsol permittivity and Born charges by perturbation theory in VASP, 2 runs (35 atoms): 1,687 to 1,731 s each on 32 vCPUs (AMD EPYC).", "r²SCAN+rVV10 forces on displaced atoms in VASP, 6 runs (35 atoms): 663 to 1,342 s each on 32 vCPUs (AMD EPYC).", "r²SCAN+rVV10 relaxation under constant forces in VASP (35 atoms): 1,336 s on 32 vCPUs (AMD EPYC).", "r²SCAN+rVV10 levels on a fine mesh in VASP (35 atoms): 600 s on 32 vCPUs (AMD EPYC).", "PBEsol relaxation under constant forces in VASP (35 atoms): 739 s on 32 vCPUs (AMD EPYC).", "PBEsol levels on a fine mesh in VASP, 2 runs (35 atoms): 426 to 451 s each on 32 vCPUs (AMD EPYC).", "LDA relaxation in VASP (35 atoms): 515 s on 32 vCPUs (Intel Xeon).", "LDA forces on displaced atoms in VASP, 3 runs (35 atoms): 343 to 1,173 s each on 32 vCPUs (AMD EPYC).", "LDA permittivity and Born charges by perturbation theory in VASP (35 atoms): 2,311 s on 32 vCPUs (AMD EPYC).", "LDA relaxation under constant forces in VASP (35 atoms): 356 s on 32 vCPUs (AMD EPYC).", "LDA levels on a fine mesh in VASP (35 atoms): 432 s on 32 vCPUs (AMD EPYC).", "HSE06 single point in VASP (35 atoms): 553 s on 32 vCPUs (Intel Xeon).", "dielectric-dependent hybrid single point in VASP (35 atoms): 610 s on 32 vCPUs (Intel Xeon)."]}